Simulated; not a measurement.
{"formula": "TaCoGa", "space_group": "P-62m", "property": "optical response and colour of a metal", "method": {"name": "r²SCAN", "program": "dft", "known_error": "In our tests on 21 metals, its reflectance near 633 nm missed the measured one by 4 percentage points in the median, but by 19 to 28 in copper, TiN and AuAl₂, and in an earlier test by 38 in VN."}, "notes": ["The spectrum is that of independent particles, without local fields or spin–orbit coupling. The free electrons' damping isn't calculated, but taken as 0.1 eV. The transitions between bands are smeared by 0.1 eV, and their lifetimes, which would smooth peaks and dips, are left out.", "A reflectance is a flat surface's at normal incidence, and the colour is that of its mirror reflection in daylight. They and ε are means over polarisations. The film is free-standing and has that mean ε, and the sunlight is AM1.5G. The sphere is far smaller than the wavelength, and a value for a range is a mean over photon energy.", "These are the figures of the magnetic order that is given, and can change much with that order. The plasma energy and colour can be far off if the moments are false.", "The remaining notes are on the crystal's structure and ground state.", "r²SCAN puts the magnetic metals Cr, Fe and Co too low in energy beside many of their compounds, so one that has been made can seem unstable, most of all where that element is among its competing phases.", "r²SCAN can give a metal moments that are too large, or that the real one lacks, and can choose the wrong order."], "caution": "Some of these results are doubtful; see the notes after them.", "structure": {"cell": {"a": 6.917, "c": 3.039}, "sites": [["Ta", "3f", 0.3852, 0, 0], ["Co", "1a", 0, 0, 0], ["Co", "2d", "1/3", "2/3", 0.5], ["Ga", "3g", 0.724, 0, 0.5]], "relaxed_in": "r²SCAN", "starting_structure": "a calculated one from the Alexandria database"}, "values": {"unscreened_plasma_energy_of_free_electrons_eV": null, "polarisation_of_plasmon_and_onset": "none, as they are those of the mean ε", "lowest_plasmon_eV": null, "interband_onset_eV": null, "reflectance_percent": {"450 nm": 54, "550 nm": 55, "633 nm": 57, "650 nm": 57}, "permittivity_at_633_nm": {"ε1": 17, "ε2": 32}, "interband_ε2": {"0.5 eV": 15, "0.75 eV": 18, "1 eV": 15, "1.25 eV": 23, "1.5 eV": 29, "2 eV": 32, "3 eV": 24, "5 eV": 11}, "colour_CIELAB": {"L*": 79, "a*": 0, "b*": 1, "C*": 1}, "sunlight_absorbed_by_an_opaque_piece_percent": 45, "daylight_through_a_10_nm_film_percent": 14, "width_of_hyperbolic_range_eV": 0.0, "absorption_of_a_small_sphere_in_water_um2_per_um3": {"400 to 700 nm": 7.9, "700 to 1350 nm": 2.0}, "mean_interband_ε2_from_800_to_2500_nm": 20}, "ground_state": {"method": "r²SCAN", "program": "dft", "energy_above_hull_meV_per_atom": 54, "magnetic_order": "ferromagnetic"}, "notes_on_the_results": {"notes": ["In this method it is a semimetal, whose few free carriers depend on how the Fermi level is smeared. Their plasma energy comes out about 0.7 eV (0.7 across c and 0.8 along c), which is too rough to count as a value, and the plasmon gets none either.", "Up to 8 eV, the mean ε₂ of the transitions between bands has a local peak of 32 at 1.9 eV. It is already over 1 at 0.3 eV, the lowest energy that is looked at, so no onset is given.", "The absorption of a small sphere of it in water has no strong, clear peak between 0.5 and 5 eV, but rises to 50 μm² per μm³ by 5 eV. The sphere's plasmon needs ε₁ near −3.5 and a small ε₂.", "From 3.25 eV to 3.77 eV, ε₁ is negative for one polarisation and positive for another. But to count as hyperbolic it has to be larger in size than ε₂ in both, and no such range is 0.05 eV wide. Within that stretch it comes nearest at 3.55 eV, where ε is −3.2 + 20i across c and 4.0 + 25i along c.", "The remaining notes are on the crystal's structure and ground state.", "Spin–orbit coupling takes the ground state's density of states at the Fermi level from 0.07 to 0.10 per eV per atom."]}, "run_times": {"this_property": ["r²SCAN single point with independent-particle optics (9 atoms, 784 k-points, 136 bands, k·p interpolation between the k-points, spin-polarised): 3.9 min on 4 vCPUs (AMD EPYC)."]}}